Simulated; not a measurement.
{"material": "amorphous SiO₂/largely crystalline HfO₂ with an oxide layer of 50% Be and 50% P, at 3.6×10¹⁴ cations/cm²", "family": "thinner and thicker dipole layers between amorphous silica and largely crystalline hafnia", "design": {"dopant": "P", "codopant": "Be", "share": 50, "cations": 4}, "added_cations_1e14_per_cm2": {"Be": 1.81, "P": 1.81}, "method": "Learned potentials made this structure. NEP89 quenched the two films, and PET-MAD relaxed them, and then, with every mass set to 25 u, melted the middle of the stack at 5000 K, held it at 3200 K for 4.5 ps, cooled it to 1400 K in 9 ps and then to 100 K, and relaxed it. r²SCAN at 500 eV (PAW, Γ point, dipole correction) then relaxed it for up to 12 steps, towards 0.12 eV/Å. Atoms tagged 0 stayed where the potentials put them, and those tagged 2 moved as one body. The undoped stacks' and crystalline oxides' values were calculated beforehand in the DFT code, with the same PAW files. A threshold shift is the vacuum step of a blank, which is the same stack with a layer of HfO₂, less this stack's. In trials with P alone, at eight cations a cell, no chain of bonds joined the silica to the hafnia in 3 of 16 cells. The shift of such a cell is that of two separate faces with the oxide between them, and not of a bonded gate stack. The blank's layer has as many cations as this one. What HSE06 adds to the blank is taken from a blank with eight. No cell was tested for whether bonds still join the silica to the hafnia.", "check_against_measurements": "At this dose the method failed its check. With La, Al and Y, mean shifts from the blank were 0.165 V off, where predicting no shift gives 0.166, though the three came out in the measured order. From the stack with no layer, which wasn't the check's zero, they were 0.05 V off. The measured values were interpolated or scaled from other doses, and the other elements and quantities are unchecked at this one. No measured shift was compared for Be. No measured shift was compared for P.", "limits": "There is no silicon channel, gate metal or fixed charge, and the layer was put at the interface by hand. The potentials have no explicit long-range electrostatics. PET-MAD's energies favour large dipoles more than r²SCAN's do, so it probably exaggerates differences between layers. The slab's free faces can set its gap. The melt's height is fixed by an assumed volume for each oxide, which the added thickness mostly repeats.", "note": "This is one small glass. Its step scatters from glass to glass by 0.6 to 1.2 V, depending on the layer, so only the mean of many is a prediction. A state's shares are as the DFT code divides it among the atoms, and another division would give other shares.", "zero_of_the_shifts": "The blank only adds HfO₂ to HfO₂, which should shift nothing, yet its vacuum step lies 0.21 ± 0.05 V from that of the stack with no layer, for an unknown cause. So the zero of these shifts is unsure by about that much, and those from the blank were mostly more negative than the measured ones. This layer's mean shift is negative from the blank and positive from the stack with no layer, so the calculation doesn't show which way it moves a threshold.", "threshold_shift_of_all_cells_V": {"mean": -0.17, "standard_error": 0.089, "cells": 127, "mean_from_the_stack_with_no_layer": 0.041}, "r2SCAN": {"vacuum_step_hafnia_less_silica_eV": -1.631, "slab_gap_eV": 3.787, "highest_filled_state_shares": {"Si": 0.03, "O": 0.94, "Hf": 0.01, "Be": 0.01, "P": 0.0}, "lowest_empty_state_shares": {"Si": 0.0, "O": 0.46, "Hf": 0.54, "Be": 0.0, "P": 0.0}, "threshold_shift_V": -0.081, "largest_force_left_eV_per_angstrom": 0.081, "dopants": {"Be": {"effective_coordination_number": 2.73, "oxygen_bond_angstrom": 1.539, "share_of_its_oxygens_on_Si": 0.67, "share_of_its_oxygens_on_Hf": 0.17}, "P": {"effective_coordination_number": 3.98, "oxygen_bond_angstrom": 1.533, "share_of_its_oxygens_on_Si": 0.25, "share_of_its_oxygens_on_Hf": 0.62}}, "Si_O_Si_bridges": 44, "oxygens_on_one_Si": 8, "O_O_bonds": 0}, "structure_from_the_learned_potentials": {"cell_angstrom": [10.5, 10.5, 28.0], "elements": "Si O Si O O O O Si Si Si O Si Si O O O O O Si O O O Si Si O O Si O O Si Si O Si O O O O O Si O O Si O O O O O Si Si O O O O Si Si O O O O O O Si Si O O O O Si O Si O O O Hf Hf O Hf Hf O Hf Hf O O O O O O O O O Hf Hf Hf O O O O O O O Hf Hf Hf Hf O O O O Hf O O O Hf O O Hf O O O O O Hf O O O O O Hf O O O O Hf O Hf Hf Hf Hf O O O O O Hf Be O O O P O O P O O Be", "tags": "11111001000011011001110101010110000100111000010100101100000111001011101122211121121121111122211112121112121211111212221211212212111211111211122111111111111", "positions_angstrom": [[6.378, 6.821, 9.767], [10.279, 9.896, 12.268], [0.901, 3.598, 10.738], [3.674, 1.597, 12.137], [7.17, 0.324, 9.884], [4.228, 0.771, 6.092], [3.615, 0.023, 8.446], [0.669, 6.306, 10.155], [8.544, 1.323, 6.208], [1.654, 8.799, 6.712], [7.317, 7.693, 6.189], [6.32, 3.353, 6.244], [6.65, 4.208, 11.551], [6.866, 3.423, 10.13], [10.498, 6.438, 8.633], [6.766, 5.896, 11.146], [8.406, 7.824, 11.826], [3.289, 8.769, 6.543], [4.272, 9.977, 7.061], [6.633, 8.357, 10.12], [0.181, 2.189, 11.08], [7.954, 3.968, 12.462], [1.027, 1.058, 5.923], [5.552, 3.071, 9.231], [3.034, 5.487, 8.109], [4.678, 1.856, 9.738], [7.544, 6.204, 6.832], [0.37, 7.609, 11.057], [8.376, 9.32, 8.072], [3.773, 0.929, 10.716], [8.704, 2.846, 13.356], [3.107, 3.1, 7.218], [0.102, 6.146, 7.053], [7.594, 2.522, 5.659], [7.888, 10.376, 5.792], [8.755, 1.43, 12.518], [9.104, 5.886, 6.525], [1.35, 9.315, 8.254], [1.293, 3.662, 13.564], [9.723, 0.184, 10.024], [10.455, 4.942, 10.712], [2.081, 4.222, 7.753], [1.308, 1.248, 7.529], [0.946, 4.78, 6.746], [2.177, 1.953, 5.145], [1.412, 4.966, 14.543], [8.712, 1.345, 7.852], [6.251, 9.787, 10.747], [7.343, 9.203, 6.792], [6.665, 4.953, 6.251], [5.324, 3.8, 12.303], [1.139, 9.95, 5.665], [4.664, 10.042, 10.756], [3.665, 5.686, 9.544], [8.544, 0.18, 8.976], [5.803, 9.532, 7.184], [6.145, 2.661, 7.722], [0.892, 7.412, 6.404], [7.179, 6.339, 8.41], [0.842, 3.332, 16.84], [1.542, 3.612, 9.212], [9.899, 0.824, 11.523], [2.012, 0.276, 8.64], [4.918, 3.121, 5.407], [2.313, 6.116, 10.361], [10.025, 1.533, 5.563], [2.196, 0.713, 10.186], [9.876, 8.307, 12.127], [4.601, 4.356, 9.603], [3.613, 2.255, 5.918], [4.766, 6.851, 9.613], [6.645, 9.874, 12.354], [2.536, 9.788, 21.006], [9.542, 8.117, 22.136], [0.803, 5.68, 20.528], [0.57, 6.219, 18.498], [9.524, 2.803, 20.063], [2.4, 2.276, 16.162], [9.552, 4.691, 21.034], [4.543, 5.026, 17.168], [5.979, 7.889, 18.288], [7.793, 6.872, 22.264], [4.486, 1.396, 19.778], [7.852, 1.471, 19.851], [6.041, 1.725, 21.711], [4.05, 0.819, 16.089], [1.479, 0.353, 16.152], [7.25, 6.406, 13.9], [3.791, 3.636, 16.129], [2.01, 2.38, 14.226], [4.284, 0.389, 21.543], [7.785, 0.389, 21.555], [6.04, 8.125, 22.13], [4.392, 6.493, 18.693], [9.052, 4.948, 16.426], [2.637, 5.94, 17.011], [3.287, 8.51, 16.425], [4.295, 9.311, 22.846], [1.049, 8.92, 18.322], [9.543, 1.721, 21.726], [0.391, 0.27, 17.829], [4.746, 0.529, 17.904], [3.034, 9.824, 15.119], [4.303, 5.684, 20.526], [4.293, 3.94, 19.132], [2.542, 1.725, 21.708], [7.76, 6.646, 18.686], [2.532, 7.218, 20.33], [7.424, 6.184, 15.774], [6.172, 2.088, 17.855], [9.206, 9.583, 18.165], [2.592, 1.598, 18.201], [2.596, 2.779, 19.863], [6.053, 4.697, 21.023], [9.051, 1.338, 17.096], [0.782, 0.387, 21.554], [6.034, 7.217, 20.324], [4.293, 6.87, 22.267], [10.194, 3.389, 13.545], [0.788, 9.307, 22.855], [6.397, 9.805, 17.605], [8.078, 10.054, 16.455], [7.782, 9.31, 22.855], [5.629, 6.814, 16.602], [2.552, 4.695, 21.025], [0.793, 6.866, 22.273], [7.917, 3.865, 19.178], [7.808, 5.681, 20.526], [0.814, 3.685, 19.593], [4.655, 9.736, 13.875], [1.849, 3.869, 12.038], [6.042, 9.79, 20.994], [7.961, 3.144, 16.741], [4.258, 9.093, 18.695], [0.787, 5.222, 16.394], [9.56, 7.617, 18.198], [6.187, 2.736, 19.847], [2.539, 8.12, 22.135], [8.054, 2.699, 14.846], [8.056, 7.942, 16.628], [0.464, 1.178, 19.659], [9.546, 7.214, 20.328], [9.536, 9.784, 21.009], [2.668, 7.73, 18.156], [7.535, 6.773, 12.457], [1.477, 8.774, 14.392], [0.138, 7.359, 16.091], [6.454, 4.47, 16.502], [5.978, 10.488, 13.637], [6.946, 10.197, 14.796], [9.765, 9.561, 15.334], [0.11, 8.367, 14.897], [10.008, 7.647, 13.678], [5.83, 1.479, 13.497], [4.829, 2.407, 12.705]]}, "structure_after_r2SCAN": {"cell_angstrom": [10.5, 10.5, 28.0], "elements": "Si O Si O O O O Si Si Si O Si Si O O O O O Si O O O Si Si O O Si O O Si Si O Si O O O O O Si O O Si O O O O O Si Si O O O O Si Si O O O O O O Si Si O O O O Si O Si O O O Hf Hf O Hf Hf O Hf Hf O O O O O O O O O Hf Hf Hf O O O O O O O Hf Hf Hf Hf O O O O Hf O O O Hf O O Hf O O O O O Hf O O O O O Hf O O O O Hf O Hf Hf Hf Hf O O O O O Hf Be O O O P O O P O O Be", "tags": "11111001000011011001110101010110000100111000010100101100000111001011101122211121121121111122211112121112121211111212221211212212111211111211122111111111111", "positions_angstrom": [[6.454, 6.807, 9.793], [10.568, 10.001, 12.192], [0.973, 3.67, 10.709], [3.874, 1.483, 12.216], [7.127, 0.352, 9.767], [4.228, 0.771, 6.092], [3.615, 0.023, 8.446], [0.759, 6.354, 10.12], [8.544, 1.323, 6.208], [1.654, 8.799, 6.712], [7.317, 7.693, 6.189], [6.32, 3.353, 6.244], [6.829, 4.213, 11.54], [6.949, 3.439, 10.1], [10.498, 6.438, 8.633], [6.959, 5.906, 11.148], [8.697, 7.896, 11.802], [3.289, 8.769, 6.543], [4.272, 9.977, 7.061], [6.737, 8.331, 10.158], [0.264, 2.256, 11.001], [8.168, 3.97, 12.404], [1.027, 1.058, 5.923], [5.607, 3.054, 9.246], [3.034, 5.487, 8.109], [4.742, 1.843, 9.794], [7.544, 6.204, 6.832], [0.591, 7.72, 10.953], [8.376, 9.32, 8.072], [3.851, 0.878, 10.745], [9.0, 2.945, 13.342], [3.107, 3.1, 7.218], [0.102, 6.146, 7.053], [7.594, 2.522, 5.659], [7.888, 10.376, 5.792], [9.009, 1.486, 12.592], [9.104, 5.886, 6.525], [1.35, 9.315, 8.254], [1.605, 3.823, 13.475], [9.698, 0.215, 10.049], [10.545, 5.025, 10.764], [2.081, 4.222, 7.753], [1.308, 1.248, 7.529], [0.946, 4.78, 6.746], [2.177, 1.953, 5.145], [1.772, 5.2, 14.343], [8.712, 1.345, 7.852], [6.336, 9.786, 10.699], [7.343, 9.203, 6.792], [6.665, 4.953, 6.251], [5.485, 3.813, 12.27], [1.139, 9.95, 5.665], [4.744, 9.984, 10.774], [3.725, 5.665, 9.524], [8.544, 0.18, 8.976], [5.803, 9.532, 7.184], [6.145, 2.661, 7.722], [0.892, 7.412, 6.404], [7.179, 6.339, 8.41], [1.634, 3.696, 16.796], [1.529, 3.635, 9.176], [10.051, 0.889, 11.497], [2.012, 0.276, 8.64], [4.918, 3.121, 5.407], [2.387, 6.11, 10.341], [10.025, 1.533, 5.563], [2.259, 0.704, 10.206], [10.158, 8.418, 12.064], [4.63, 4.322, 9.568], [3.613, 2.255, 5.918], [4.843, 6.808, 9.668], [6.997, 9.973, 12.193], [3.37, 10.228, 20.829], [10.376, 8.557, 21.959], [1.636, 6.12, 20.351], [1.365, 6.623, 18.335], [10.366, 3.253, 19.903], [3.16, 2.647, 16.022], [10.385, 5.13, 20.856], [5.247, 5.416, 16.982], [6.745, 8.299, 18.072], [8.626, 7.312, 22.087], [5.336, 1.798, 19.618], [8.688, 1.904, 19.681], [6.874, 2.164, 21.533], [4.72, 1.118, 15.893], [2.154, 0.725, 16.092], [7.767, 6.45, 13.826], [4.538, 4.02, 15.895], [2.467, 2.661, 14.174], [5.117, 0.829, 21.366], [8.618, 0.828, 21.378], [6.873, 8.565, 21.952], [5.151, 6.914, 18.513], [9.778, 5.267, 16.296], [3.346, 6.288, 16.824], [3.813, 8.842, 16.221], [5.128, 9.751, 22.669], [1.728, 9.285, 18.2], [10.376, 2.16, 21.549], [1.021, 0.636, 17.705], [5.454, 0.927, 17.718], [3.568, 10.16, 14.938], [5.136, 6.123, 20.349], [5.12, 4.362, 18.964], [3.375, 2.164, 21.531], [8.555, 7.023, 18.5], [3.365, 7.658, 20.152], [8.145, 6.513, 15.667], [6.965, 2.483, 17.698], [9.866, 9.957, 17.985], [3.536, 2.082, 18.032], [3.431, 3.22, 19.701], [6.886, 5.137, 20.846], [9.794, 1.7, 16.94], [1.615, 0.826, 21.376], [6.866, 7.657, 20.147], [5.126, 7.31, 22.09], [10.508, 3.489, 13.501], [1.622, 9.746, 22.678], [7.136, 10.224, 17.431], [8.755, 10.442, 16.232], [8.615, 9.75, 22.678], [6.341, 7.212, 16.424], [3.385, 5.134, 20.848], [1.626, 7.306, 22.096], [8.737, 4.273, 19.017], [8.641, 6.121, 20.349], [1.656, 4.122, 19.46], [5.239, 9.777, 13.873], [2.05, 3.884, 11.905], [6.875, 10.23, 20.817], [8.611, 3.463, 16.7], [4.982, 9.502, 18.424], [1.451, 5.54, 16.255], [10.328, 8.027, 18.008], [7.001, 3.158, 19.696], [3.372, 8.56, 21.958], [8.417, 2.834, 14.855], [8.732, 8.336, 16.454], [1.317, 1.615, 19.468], [10.379, 7.654, 20.151], [10.37, 10.224, 20.832], [3.36, 8.08, 17.968], [7.864, 6.792, 12.368], [2.05, 9.062, 14.128], [0.824, 7.718, 15.955], [7.183, 4.878, 16.477], [6.485, 10.597, 13.528], [7.569, 10.388, 14.586], [10.44, 9.908, 15.163], [0.716, 8.673, 14.72], [10.471, 7.868, 13.631], [6.207, 1.57, 13.348], [5.05, 2.391, 12.654]]}, "run_times": ["melt and quench of 2 cells with the learned potential PET-MAD, 64 runs (155 atoms): 3,953 to 5,178 s each on 4 vCPUs (AMD EPYC).", "r²SCAN relaxation, 128 runs (155 atoms): 99 to 904 s each on 16 vCPUs (AMD EPYC, Intel Xeon).", "HSE06 single point, 3 runs (155 atoms): 358 to 512 s each on 16 vCPUs (AMD EPYC)."]}